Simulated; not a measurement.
{"formula": "SrGeTeO6", "space_group": "P312", "property": "point defect", "of": {"defect": "Ge vacancy"}, "method": {"name": "r²SCAN supercell at one k-point, searched from several starting structures in PBEsol, corrected for its size, and set against HSE06's band edges", "program": "VASP 6.6.1, with our DFT code for the band edges and the permittivity, and pydefect 0.10.1 for the correction", "known_error": "This sort of defect wasn't checked systematically, but donors' levels deeper than 0.1 eV were 0.4 eV from measured ones on average, and anion vacancies' 0.6 eV, and localised holes were up to 0.8 eV too deep; formation energies were 0.5 eV off for Schottky and Frenkel pairs, nearly all in halides, and a like calculation of neutral oxygen vacancies was 0.8 eV off."}, "notes": ["Charges from +2 to −4 were calculated, in a supercell of 72 atoms whose images lie 10.2 Å apart. There, at one mean-value k-point, away from Γ, VASP relaxed 54 defect structures with PBEsol, and then, with r²SCAN, the best at each charge that the defect held. A relaxation stops, often at its first step in the second functional, once it is predicted to gain under 4 meV more in the first or 8 meV in the second, and that gain is counted. One that runs out of steps may have up to 50 meV left. The size correction (after Kumagai and Oba) uses a static permittivity of 6.9 to 10.1 by axis.", "O₂ is taken as no richer than at 1000 K and 1 bar, and all else is at 0 K.", "The remaining notes are on the crystal's structure and ground state.", "The gap in r²SCAN is typically 20 to 30% too narrow, by our tests."], "caution": "Some of these results are doubtful; see the notes after them.", "structure": {"cell": {"a": 5.079, "c": 5.442}, "sites": [["Sr", "1a", 0, 0, 0], ["Ge", "1d", "1/3", "2/3", 0.5], ["Te", "1f", "2/3", "1/3", 0.5], ["O", "6l", 0.004, 0.3823, 0.6977]], "relaxed_in": "r²SCAN", "starting_structure": "a measured one from the Crystallography Open Database"}, "values": {"host_band_gap_eV": 5.13, "stable_charges": [2, 1, 0, -1, -2, -3, -4], "transition_levels": [{"charges": "+2/+1", "above_valence_band_eV": 0.2, "below_conduction_band_eV": 4.93}, {"charges": "+1/0", "above_valence_band_eV": 1.77, "below_conduction_band_eV": 3.36}, {"charges": "0/-1", "above_valence_band_eV": 2.77, "below_conduction_band_eV": 2.36}, {"charges": "-1/-2", "above_valence_band_eV": 3.06, "below_conduction_band_eV": 2.06}, {"charges": "-2/-3", "above_valence_band_eV": null, "below_conduction_band_eV": null}, {"charges": "-3/-4", "above_valence_band_eV": 4.54, "below_conduction_band_eV": 0.59, "kind": "hole localised at the defect"}], "formation_energy_with_fermi_level_at_valence_band_top_eV": {"+2": 4.88, "+1": 5.08, "0": 6.85, "-1": 9.62, "-2": 12.68, "-3": 16.12, "-4": 20.67}, "formation_energy_with_fermi_level_in_mid_gap_eV": 6.85, "growth_for_these_energies": {"favours_the_defect": "most", "chemical_potentials_from_elements_at_0_K_eV": {"Ge": -3.78}, "in_equilibrium_with": ["O₂ gas at 1000 K and 1 bar", "solid SrTeO₄ from the Materials Project"]}, "opposite_growth": {"chemical_potentials_from_elements_at_0_K_eV": {"Ge": -2.15}, "in_equilibrium_with": ["solid GeO₂ from the Materials Project", "solid SrGe₄O₉ from the Materials Project", "solid Sr₃Te₄O₁₁ from the Materials Project"], "adds_to_formation_energy_eV": 1.63}, "unpaired_electrons": {"+2": 0, "+1": 1, "0": 0, "-1": 1, "-2": 0, "-3": 1, "-4": 0}, "capture_of_a_carrier": {"charge_before": -1, "captures": "hole", "zero_phonon_line_eV": 2.77, "relaxation_energy_eV": 1.66, "mean_phonon_energy_meV": null, "huang_rhys_factor": null, "classical_barrier_to_nonradiative_capture_eV": null, "emission_peak_if_radiative_eV": 1.11, "emission_width_at_300_K_eV": 0.72}}, "ground_state": {"method": "r²SCAN", "program": "our DFT code", "energy_above_hull_meV_per_atom": 0, "magnetic_order": "none"}, "notes_on_the_results": {"notes": ["Aligned by the mean electrostatic potential, HSE06's valence-band top lies 0.84 eV below r²SCAN's, and its conduction-band bottom 0.33 eV above r²SCAN's, whose gap is 3.96 eV with the supercell's settings. These values leave out spin–orbit coupling, which hardly changes the ground state's gap. Unless it is said below, a deep level stays put while those edges move, so its depth changes by that edge's shift.", "The level (−2/−3) isn't settled, since if the localised hole comes out too deep, it comes out too near the valence band. The crossing (−2/−4) doesn't depend on that, and lies 3.99 eV above the valence-band top. At the level (−3/−4) the hole is localised on a single O (one with 2 Sr and 1 Te neighbours). Its energy is taken from the orbital that it empties, in the distorted cell with that orbital filled, since r²SCAN would spread it out, and moves with the valence-band top from r²SCAN to HSE06.", "At a charge of −4, its 6 nearest O (at first 1.90 Å away) move about 0.25 Å outwards. At a charge of −2, its 6 nearest O (at first 1.90 Å away) move by up to 0.5 Å outwards and 0.2 Å inwards, and two O have formed a bond of 1.47 Å. At a charge of −1, with one unpaired electron and 87% of the atoms' spin on four O, its 6 nearest O (at first 1.90 Å away) move by up to 0.5 Å outwards and 0.3 Å inwards, and two O have formed a bond of 1.41 Å. At a charge of 0, one O atom nearby moves 1.6 Å, and then has 2 O at 1.44 to 1.50 Å. At a charge of +1, with one unpaired electron and 91% of the atoms' spin on three O, one O atom nearby moves 1.6 Å, and then has 2 O at 1.37 Å. At a charge of −3 the defect has the localised hole. 73% of its orbital is on one O, with 17% on another O nearby. The first O's bond to Te, of 1.83 Å, lengthens by 0.08 Å, and its 2 bonds to Sr, of 2.31 to 3.22 Å, lengthen by between 0.13 and 0.17 Å.", "At a charge of −1 the defect can capture a hole from the valence-band top, which frees 2.77 eV. The atoms then rearrange, by 14.2 amu^½ Å in mass-weighted distance, and give 1.66 eV to phonons, so the emission peaks at 1.11 eV. Of that relaxation, 0.38 eV is the correction for the cell's size, mostly for the ions' polarisation beyond it. The motion and its forces are only those within the cell. An atom moves by 1.5 Å or more, so that distance is too long if a like site lies nearer. By the forces that set off that motion, the phonons' mean energy is 25 meV, and so the Huang–Rhys factor is 68. That makes the band 0.48 eV wide at half its height in the cold, and 0.72 eV at 300 K. The two states' parabolas cross 0.18 eV up, which is the classical barrier to capture without light. Any error in HSE06's gap passes into these energies. One pair of parabolas doesn't describe so long a move, so the phonons' energy, the Huang–Rhys factor and the barrier can't be trusted. The hole is taken from its band's edge, though by this method it first traps itself in this crystal, by 0.89 eV, which would lower the zero-phonon line by as much. In our tests in GaN, this method's emission peaks were 0.15 to 0.9 eV too low.", "At a charge of −2 or above, the vacancy's holes can bond the anions around it in many ways. So further starting structures brought those anions together, or moved one towards the empty site. The most promising new structures, if any, were also relaxed in r²SCAN, and count where it finds them clearly lower. A still lower one isn't ruled out. That near the valence-band top, and at so high a charge, (+2/+1) may not lie in the gap at all, given the error of the correction for the cell's size.", "By this method a hole also traps itself in the perfect crystal, by 0.89 eV, so no more than the rest of its depth binds it to the defect.", "These numbers aren't settled, and are only for information. Counted from the valence-band top, the runs put the level (−2/−3) at 3.44 eV.", "The size correction reaches 4.6 eV, so the energy at a charge of −4 is less sure. The level (+2/+1) lies inside r²SCAN's own valence band, and would leave the gap if it moved with that edge to HSE06's. By this method, the last hole at a charge of +2 is bound hardly more deeply, if at all, than one that traps itself in the perfect crystal, which gains 0.89 eV with its self-interaction avoided. So it may belong or pass to the host, and that charge may not be stable. By this method, the last electron at a charge of −4 is bound hardly more deeply, if at all, than one that traps itself in the perfect crystal, which gains 0.45 eV with its self-interaction avoided. So it may belong or pass to the host, and that charge may not be stable. Its structure at a charge of +2 isn't described here, and may differ by bonds that are broken or made. Only the nearest neighbours are listed, so longer bonds may be left out. HSE06 often makes so wide a gap too narrow, by a few tenths of an eV or, in the widest, by over 2 eV, so levels may lie further from one edge or both than is given, and one just inside the true gap may be missed. The edges' error also passes into the formation energies of charged states, and of those with a shallow or localised carrier."]}, "run_times": {"this_property": ["Our DFT code, r²SCAN single point (9 atoms, 81 k-points): 11 s on 4 vCPUs (AMD EPYC).", "Our DFT code, HSE06 single point with band energies (9 atoms, 4×4×4 k-mesh, bands at 1 k-point): 19 s on 16 vCPUs (AMD EPYC).", "Our DFT code, r²SCAN single point with band energies (9 atoms, 6×6×6 k-mesh, bands at 4 k-points): 11 s on 4 vCPUs (AMD EPYC).", "Our DFT code, r²SCAN DFPT Γ-point phonons, permittivity and Born charges with their ground state (9 atoms, 81 k-points, further k-points of its own for the field's response): 14 s on 16 vCPUs (AMD EPYC).", "pydefect, finite-size charge corrections, 56 runs: 2 to 3 s each on 4 vCPUs, summing to 2.1 min.", "Its runs, timed or not, include those on the perfect crystal, and any on an element, but not those behind its hull of competing phases."]}}